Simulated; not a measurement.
{"formula": "Ni2B", "space_group": "I4/mcm", "property": "relaxed structure and ground state", "method": {"name": "vdW-DF2", "program": "VASP 6.6.1", "in_general": "The crystal is relaxed with density functional theory in VASP, a plane-wave PAW code, using vdW-DF2, a nonlocal van der Waals functional, with spin. DFT starts from a learned potential's guess (PET-MAD or PET-OMat) where that lies near the starting structure, and from the starting structure too where the guess goes far. A few collinear magnetic orders are tried wherever a moment survives, and the relaxation keeps the starting symmetry unless such an order lowers it. All this is at 0 K, for perfectly ordered crystals, without zero-point energy, spin–orbit coupling or a Hubbard U. VASP gives the energies, forces and stresses, and our own optimiser moves the atoms and the cell, with the stress corrected for the finite cutoff."}, "structure": {"cell": {"a": 5.057, "c": 4.404}, "sites": [["Ni", "8h", 0.1725, 0.6725, 0], ["B", "4a", 0, 0, 0.25]], "relaxed_in": "vdW-DF2", "starting_structure": "a measured one from the Crystallography Open Database", "before_relaxation": {"space_group": "I4/mcm", "cell": {"a": 4.991, "c": 4.247}, "sites": [["Ni", "8h", 0.1677, 0.6677, 0], ["B", "4a", 0, 0, 0.25]]}}, "values": {"volume_Å3_per_atom": 9.39, "density_g_per_cm3": 7.56, "formation_energy_eV_per_atom": -0.094, "band_gap_eV": 0.0, "magnetic_order": "none"}, "measured": ["Measured at an unlisted temperature: a = 4.991 Å and c = 4.247 Å (Havinga et al., Journal of the Less Common Metals, 1972; COD 1511265). The relaxed volume is 6.5% larger. In the measured cell, the relaxed fractional coordinates put every atom within 0.04 Å of its measured place."], "notes_on_the_results": {"notes": ["Relaxed Ni₂B: space group I4/mcm, 6 atoms in the primitive cell, 9.39 Å³ per atom, 7.56 g/cm³", "Neighbours: Ni has 4 B at 2.17 Å and 11 Ni (3 at 2.47, 4 at 2.65 and 4 at 2.81 Å). B has 8 Ni at 2.17 Å and 2 B at 2.20 Å.", "Formation energy: −0.094 eV per atom, from ferromagnetic fcc Ni (space group Fm-3m) and α-rhombohedral B (space group R-3m).", "Magnetism: no moments. No lower state came from starting with parallel or opposed spins.", "Band gap (vdW-DF2): none, so it is a metal. The density of states at the Fermi level, averaged over about 0.1 eV, is 0.65 per eV per atom."]}, "run_times": {"this_calculation": ["VASP, vdW-DF2 single point, 11 runs: from 28 s (6 atoms, 8×8×8 k-mesh, light settings) to 2.3 min (12 atoms, 256 k-points, spin-polarised, light settings) on 16 vCPUs, summing to 13 min.", "The learned potential PET-OMat, finite-difference Hessian to precondition DFT's relaxation (6 atoms): 9 s on 4 vCPUs (AMD EPYC).", "VASP, vdW-DF2 relaxation (6 atoms, 7×7×7 k-mesh, 4 steps): 2.1 min on 16 vCPUs (AMD EPYC).", "VASP, vdW-DF2 single point with band energies (6 atoms, 768 k-points, bands at 216 k-points): 92 s on 16 vCPUs (AMD EPYC).", "Together these used 4.5 vCPU-hours."]}}